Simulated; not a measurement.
{"title": "Selective deposition: Mo(CO)₆ [hexacarbonylmolybdenum] on a layer of the inhibitor nPrCOOH [butanoic acid] on amorphous SiO₂ with 4.1 OH per nm²", "layer": {"each_molecule_binds_by": "nPrCOOH + OH* → C₄H₇O₂* + H₂O", "molecules_in_the_full_cell": 5, "molecules_per_nm2": 3.4, "note": "The layer is taken as given here, whether or not it would form and last at a process's temperature."}, "notation": "A star marks what is bound to the surface, and an inhibitor's group is written as its formula in square brackets.", "series": [{"series": "Selective deposition: Mo(CO)₆ [hexacarbonylmolybdenum] on a layer of nPrCOOH [butanoic acid] on each surface", "what_changes": "the surface"}, {"series": "Selective deposition: each precursor on a layer of nPrCOOH [butanoic acid] on amorphous SiO₂ with 4.1 OH per nm²", "what_changes": "the precursor"}, {"series": "Selective deposition: Mo(CO)₆ [hexacarbonylmolybdenum] on a layer of each inhibitor on amorphous SiO₂ with 4.1 OH per nm²", "what_changes": "the inhibitor"}], "method": {"slab": "The slab was cut from a glass that the learned potential PET-MAD-S 1.6 quenched from the melt, and that r²SCAN+rVV10 relaxed to zero stress. Its lower part is held, and the cut bonds there are capped with H or OH. That potential chose which silanols to condense, and annealed the top, and r²SCAN+rVV10 then chose among several forms. Learned potentials proposed the layer's packing. For this record DFT relaxed all but the 34 held atoms of the slab's 156 (Si₂₉C₂₀H₄₂O₆₅), in a periodic cell of 12.05 by 12.04 Å at 91° (1.45 nm²) that is 32.5 Å high. Those atoms and that height are the full layer's.", "dft": "Plane-wave PAW DFT, with a cutoff of 540 eV (around which the plane waves fade out), the Γ point alone, Gaussian smearing of 0.01 eV and a dipole correction. Each gas is one molecule in a box, at the same cutoff. Structures were converged on r²SCAN+rVV10's own forces, to 0.05 eV/Å, or at worst 0.1, unless a doubt says otherwise, by our optimiser, in which a learned potential only chooses the next point. Each energy is then a single point with a search for lower electronic states, magnetic ones included. The values in HSE06-D3(BJ), optB88-vdW, rev-vdW-DF2 and ωB97M-V are such single points on r²SCAN+rVV10's structures, and not those methods' own minima or saddles.", "search": "The structures were proposed by the potential PET-MAD (PET-MAD-S 1.6, learned from r²SCAN without spin), with D3(BJ) added. For binding, the whole precursor was dropped on the layer from up to 32 starts, and the lowest were briefly annealed with the layer. A reaction's own start counts as bound too, unless the potential's way in to it has a hump that would hinder it. A lower start behind such a hump is noted, or listed as a reaction if it binds by over 1.8 eV. Each search's energies count from the lowest, in DFT, of a few forms of the layer alone, among them any lower one that it had itself made. These reactions were searched, unless a note says otherwise: the sort that is fastest on the clean face and up to two others, at the roomiest places that the layer leaves, and the likeliest of a few sorts of attack on the inhibitor. For each, the precursor was lowered into the layer from up to 32 starts, held with its bonds half made, and annealed. The lowest structures were climbed to saddles, or scanned along those bonds. Where the top was low, the precursor was also drawn back out by stages, to look for a higher point on its way in. DFT then converged the best path's top and its products, but didn't follow the path between them. A saddle has a negative curvature in DFT along the reacting bonds, and may have soft unstable motions besides. Where none was reached, the top is a structure that springs held, without the springs' energy, which can lie above or below the true saddle. Where the way in has a top too, the values are for the one whose free energy at 500 K is estimated to be higher, and each rate takes whichever is higher by its own method and temperature. A second learned potential also annealed some of the best structures, and its structure is used where DFT found that clearly lower. Where that had lowered a saddle much, its products were also relaxed from there, and are given if they're clearly lower. A lower pose or path, or another reaction altogether, may exist.", "warnings": "The optimiser's points go through the program's interface for dynamics, which can warn of a trajectory's energy whenever the search jumps to an unrelated structure. A real change of electronic state at a given structure shows against its single point, and is then listed as a doubt.", "states": "All of these are r²SCAN+rVV10's, unless a key names another method. An atom's number is its place in the cell, and a bonded neighbour is any atom within about 1.3 times the sum of the covalent radii, which at a saddle can be a mere contact. Energies count from the surface before the step, with any arriving gas far away. A slab's gap and edges are those of the whole thin slab at its k-points, surface states and underside included, so they aren't the material's own. The dipole is the whole cell's, and is positive where its positive end is on top. The room above a site is the mean distance to the inhibitors' nearest heavy atom from points 1.5, 3 and 4.5 Å above it, each counted up to 6 Å. Positions are those of the precursor and the atoms that hold it, with the vacuum along +z.", "rates": "Rates are by transition-state theory, from each named method's energies on r²SCAN+rVV10's structures, with a value for each temperature. The spread is the range of the methods' logarithms. rev-vdW-DF2 and optB88-vdW are close kin, so their agreement shows little. Gases are ideal, with their translation, rigid rotation, symmetry number and spin. Calculated vibrations are r²SCAN+rVV10's harmonic ones, of the whole molecule and of the surface's light atoms that it engages. A small imaginary one counts as real, and any under 50 cm⁻¹ is raised to that. Estimated vibrations come from a rule of ours, which turns a gas's rigid motions into soft vibrations and is fitted to calculated ones, so their prefactors are only typical ones. On 919 calculated states, most of them outside that fit, it misses the free energy's thermal part by 12% on average (about 13-fold in a rate at 280 °C), and by far more with bulky ligands, so it's shifted to match a like calculated state where there is one. For a bulky precursor that is bonded or reacting on an insulator's layer, that shift instead comes from fits of ours to how tightly its structure is held, made on about 4,000 calculated states. With each face left out in turn, they miss those states' thermal part by 5% on average (about threefold in a rate at 250 °C). They're less sure in the most crowded states, and at a top that is no saddle. Every site is taken to cover 0.2 nm², to match the calculated one, to ignore its neighbours and to trap each molecule that strikes it while it's empty. Desorption follows from that by detailed balance. “At once” marks a constant over kT/h, about 10¹³ s⁻¹, where this theory fails and no spread is given. A reaction's rate is how fast an unreacted site is converted for good, if that were its only reaction. A product can fall back until its by-product leaves, or until a further step uses it up, which is assumed to take a second. Only the time that a site spends unreacted is counted, so a rate can exceed that step's. The rate includes the wait for a molecule, so it can't exceed the collisions, and methods that all reach that limit may still differ on the barrier. Tunnelling, other conformers and a weakly bound molecule's free gliding are left out, so the spread isn't the whole error. These are single steps on an ideal face, and not rates of growth."}, "known_errors": ["This method's transition states missed our check against measurements: r²SCAN+rVV10 put 18 of 19, mostly of small molecules on silicon and metals, lower against the gas than experiments do, and was off by 0.38 eV on average (76% of their mean size, or 3.7 decades in a rate at 250 °C), and rev-vdW-DF2 by 0.30 eV (59%). A second check judged r²SCAN+rVV10's mean errors by pass marks that we fixed beforehand. Its measurements are mostly of small molecules, and its desorptions mostly of weakly bound ones, near 200 K. The 55 free-energy barriers to desorption from metals were 22% off, mostly too high, which passes, but is no better than guessing one value for all (rev-vdW-DF2 was 30% off, mostly too low, and misses). Without Au and Ag r²SCAN+rVV10's error is 32%, which would miss. The 31 on bare oxides and graphite were 18% off, which passes (rev-vdW-DF2 was 29% off, and misses). The 20 prefactors of desorption were 1.5 decades off, mostly too high, which only just passes, but is no better than guessing one value for all. The 16 free-energy barriers to a first reaction on metals were 26% off, mostly too low, which misses (rev-vdW-DF2 was 26% off, mostly too low, and misses). The 14 free-energy barriers to a layer's decomposition on metals were 51% off, mostly too high, which misses, and is no better than guessing one value for all (rev-vdW-DF2 was 50% off, and misses). The worst was four times too high, in a perfect layer that left its fragments no free site, and 3 more layers gave no value. The 10 chances that a precursor reacts at a collision were 4.2 decades off, too high in 8, which misses, and is no better than guessing one value for all (rev-vdW-DF2 was 4.0 decades off, too high in 8, and misses). About half of those references are our estimates from the dose that saturates a face, whereas the calculation is for its best site. The 12 chances that H₂ or CH₄ reacts at a collision with a metal were 1.6 decades off, too high in 12, which passes (rev-vdW-DF2 was 1.0 decades off, too high in 10, and passes). The 43 full layers' densities were 27% off, which misses. On metals the outcome was right for 42 of 43 molecules that react on heating, and 18 of 27 that leave whole, which misses. Another 5 of its slowest cases hadn't ended. No rate was checked for a precursor of Mo, Ru or Hf, on a native oxide, or for any precursor on a layer.", "The layer is one packing in a small periodic cell, on an ideal slab, and a missing molecule repeats in every cell. A real layer has a range of gaps, and boundaries and dirt, and can spread aside to make room. A co-reactant can also change it, as by hydrolysing a silane's remaining ligands. So these numbers don't say whether a real film grows. No barrier in a layer has been checked against a measurement.", "Forty cases on layers were searched again, from another seed and with twice the effort. In r²SCAN+rVV10, 76 bound states moved by 0.06 eV on average (5% of the binding), and three were lower by 0.2 to 0.9 eV. 126 reactions' tops moved by 0.15 eV (13% of their mean distance from the gas's level): 12 were lower by 0.2 to 1.3 eV, and 14 higher by 0.2 to 1.0. So the fastest rate at 250 °C moved over a hundredfold on 17 of 75 faces. Both searches share their potentials and their rules for sites, and can miss the same path.", "Outside the rates, energies are electronic ones, extrapolated to no smearing, with no zero-point, thermal or entropy terms and no spin–orbit coupling. They hold for this slab and coverage, and the slab's size wasn't varied for this case.", "These are calculated steps on ideal slabs, and no forecast of whether or where a film grows, even where the methods agree. A rule that we built on such steps called 22 of 50 published cases of selective deposition rightly (44%), where always saying “no selectivity” gets 25.", "The SiO₂ slab isn't in its lowest form. The values here count from the slab as it was prepared, unless they say otherwise."], "doubts": ["This is one patch of 1.5 nm² of one glass, whose sites differ from each other and from other patches'. It has strained small rings, and hollows about 5 Å deep."], "on_the_full_layer": {"the_layer_alone": {"room_above_the_roomiest_site_Å": 3.4, "gap_eV": {"r²SCAN+rVV10": 5.04, "HSE06-D3(BJ)": 6.45}, "band_edges_from_the_vacuum_eV": {"r²SCAN+rVV10": {"highest_filled": -6.74, "lowest_empty": -1.71}, "HSE06-D3(BJ)": {"highest_filled": -7.64, "lowest_empty": -1.19}}, "dipole_e_Å": -0.05}, "binding": {"value": {"quantity": "adsorption energy of the whole precursor, which is negative where it binds", "eV": {"r²SCAN+rVV10": -0.54, "HSE06-D3(BJ)": -0.59, "optB88-vdW": -0.74, "rev-vdW-DF2": -0.46, "ωB97M-V": -0.59}, "agreement": "The slab's 5 methods with dispersion agree on the sign, and span 0.28 eV, or 52% of r²SCAN+rVV10's value."}, "held_by": "no bond or hydrogen bond, going by distances", "shortest_distances_Å": {"its O to an inhibitor's H": 2.6}, "height_of_its_Mo_above_the_undisturbed_layer's_highest_heavy_atom_Å": -0.3, "bader_charge_of_the_bound_molecule_e": -0.02}, "reactions": [{"sort": "loss of its CO to the gas", "equation": "Mo(CO)₆ → Mo(CO)₅* + CO", "outcome": "DFT converged a saddle, which in the learned potential leads from the whole precursor to the products. On the way in between the inhibitors, the potential found no hump that lay above both its own top of the reaction and a level 1.1 eV under the gas.", "values": [{"quantity": "energy of the saddle, from the layer and the gas apart", "eV": {"r²SCAN+rVV10": 0.95, "HSE06-D3(BJ)": 0.99, "optB88-vdW": 0.75, "rev-vdW-DF2": 1.18, "ωB97M-V": 0.73}, "agreement": "The slab's 5 methods with dispersion agree on the sign, and span 0.45 eV, or 47% of r²SCAN+rVV10's value."}, {"quantity": "barrier, from the bound precursor to the saddle", "eV": {"r²SCAN+rVV10": 1.49, "HSE06-D3(BJ)": 1.57, "optB88-vdW": 1.49, "rev-vdW-DF2": 1.64, "ωB97M-V": 1.32}, "agreement": "The slab's 5 methods with dispersion span 0.32 eV, or 21% of r²SCAN+rVV10's value."}, {"quantity": "that top less the same reaction's on the clean face, each from its own reactants apart, in its own cell and at its own best site, which needn't be the same one", "eV": {"r²SCAN+rVV10": 0.58, "HSE06-D3(BJ)": 0.74, "optB88-vdW": 0.61, "rev-vdW-DF2": 0.66, "ωB97M-V": 0.51}, "agreement": "The slab's 5 methods with dispersion agree on the sign, and span 0.23 eV, or 40% of r²SCAN+rVV10's value."}, {"quantity": "reaction energy with all the products on the surface, from the layer and the gas apart", "eV": {"r²SCAN+rVV10": 0.5, "HSE06-D3(BJ)": 0.57, "optB88-vdW": 0.26, "rev-vdW-DF2": 0.76, "ωB97M-V": 0.23}, "agreement": "The slab's 5 methods with dispersion agree on the sign, and span 0.53 eV, or 106% of r²SCAN+rVV10's value."}, {"quantity": "reaction energy with its last product in the gas, from the layer and the gas apart", "eV": {"r²SCAN+rVV10": 0.78, "HSE06-D3(BJ)": 0.88, "optB88-vdW": 0.67, "rev-vdW-DF2": 1.03, "ωB97M-V": 0.54}, "agreement": "The slab's 5 methods with dispersion agree on the sign, and span 0.49 eV, or 63% of r²SCAN+rVV10's value."}], "states": [{"state": "the reaction's top", "energy_eV": 0.95, "lengths_Å": {"Mo157–O73": 3.21, "Mo157–C158": 3.63}, "height_of_its_Mo_above_the_undisturbed_layer's_highest_heavy_atom_Å": -2.7, "bonded_neighbours_Å": {"O73": "Si75 1.62, Si67 1.63", "Mo157": "C168 1.92, C164 2.03, C160 2.03, C166 2.05, C162 2.06", "C158": "O159 1.13"}, "bader_charges_e": {"O73": -1.67, "Mo157": 1.41, "C158": 1.19}, "gap_eV": {"r²SCAN+rVV10": 2.46, "HSE06-D3(BJ)": 3.21}, "dipole_e_Å": -0.39}, {"state": "the products on the surface", "energy_eV": 0.5, "lengths_Å": {"Mo157–O73": 2.43, "Mo157–C158": 5.65}, "height_of_its_Mo_above_the_undisturbed_layer's_highest_heavy_atom_Å": -3.4, "bonded_neighbours_Å": {"O73": "Si75 1.64, Si67 1.66, Mo157 2.43", "Mo157": "C168 1.95, C164 2.02, C166 2.03, C160 2.04, C162 2.07, O73 2.43", "C158": "O159 1.13"}, "bader_charges_e": {"O73": -1.66, "Mo157": 1.44, "C158": 1.21}, "gap_eV": {"r²SCAN+rVV10": 2.87, "HSE06-D3(BJ)": 3.6}, "dipole_e_Å": -0.44}, {"state": "the surface without what leaves", "energy_eV": 0.78, "lengths_Å": {"Mo157–O73": 2.43}, "height_of_its_Mo_above_the_undisturbed_layer's_highest_heavy_atom_Å": -3.4, "bonded_neighbours_Å": {"O73": "Si75 1.64, Si67 1.66, Mo157 2.43", "Mo157": "C168 1.95, C164 2.03, C166 2.03, C160 2.04, C162 2.07, O73 2.43"}, "bader_charges_e": {"O73": -1.66, "Mo157": 1.44}, "gap_eV": {"r²SCAN+rVV10": 2.88, "HSE06-D3(BJ)": 3.61}, "dipole_e_Å": -0.44}]}, {"sort": "an attack at a lone pair of the inhibitor's O", "equation": "[C₄H₇O₂]* + Mo(CO)₆ → [C₄H₇O₂]Mo(CO)₅* + CO", "outcome": "DFT converged a saddle. On the way in between the inhibitors, the potential found no hump that lay above both its own top of the reaction and a level 1.1 eV under the gas.", "doubts": ["Some of these results are doubtful; see the notes after them."], "values": [{"quantity": "energy of the saddle, from the layer and the gas apart", "eV": {"r²SCAN+rVV10": 0.43, "HSE06-D3(BJ)": 0.46, "optB88-vdW": 0.13, "rev-vdW-DF2": 0.56, "ωB97M-V": 0.33}, "agreement": "The slab's 5 methods with dispersion agree on the sign, and span 0.43 eV, or 100% of r²SCAN+rVV10's value."}, {"quantity": "barrier, from the bound precursor to the saddle", "eV": {"r²SCAN+rVV10": 0.98, "HSE06-D3(BJ)": 1.04, "optB88-vdW": 0.87, "rev-vdW-DF2": 1.02, "ωB97M-V": 0.92}, "agreement": "The slab's 5 methods with dispersion span 0.17 eV, or 17% of r²SCAN+rVV10's value."}, {"quantity": "reaction energy with all the products on the surface, from the layer and the gas apart", "eV": {"r²SCAN+rVV10": -0.01, "HSE06-D3(BJ)": -0.05, "optB88-vdW": -0.34, "rev-vdW-DF2": 0.09, "ωB97M-V": -0.2}, "agreement": "The slab's 5 methods with dispersion disagree on the sign, and span 0.43 eV."}, {"quantity": "reaction energy with its last product in the gas, from the layer and the gas apart", "eV": {"r²SCAN+rVV10": 0.09, "HSE06-D3(BJ)": 0.07, "optB88-vdW": -0.19, "rev-vdW-DF2": 0.18, "ωB97M-V": -0.08}, "agreement": "The slab's 5 methods with dispersion disagree on the sign, and span 0.37 eV, about a value near zero."}], "states": [{"state": "the reaction's top", "energy_eV": 0.43, "lengths_Å": {"Mo157–O123": 2.63, "Mo157–C158": 2.82}, "height_of_its_Mo_above_the_undisturbed_layer's_highest_heavy_atom_Å": -1.4, "bonded_neighbours_Å": {"O123": "C121 1.21", "Mo157": "C168 1.93, C162 2.03, C160 2.04, C164 2.06, C166 2.06", "C158": "O159 1.13"}, "bader_charges_e": {"O123": -1.25, "Mo157": 1.49, "C158": 1.16}, "gap_eV": {"r²SCAN+rVV10": 2.61, "HSE06-D3(BJ)": 3.32}, "dipole_e_Å": -0.66}, {"state": "the products on the surface", "energy_eV": -0.01, "lengths_Å": {"Mo157–O123": 2.24, "Mo157–C158": 6.06}, "height_of_its_Mo_above_the_undisturbed_layer's_highest_heavy_atom_Å": -1.6, "bonded_neighbours_Å": {"O123": "C121 1.22, Mo157 2.24", "Mo157": "C168 1.96, C164 2.04, C160 2.04, C166 2.05, C162 2.05, O123 2.24", "C158": "O159 1.13"}, "bader_charges_e": {"O123": -1.27, "Mo157": 1.5, "C158": 1.21}, "gap_eV": {"r²SCAN+rVV10": 2.9, "HSE06-D3(BJ)": 3.63}, "dipole_e_Å": -0.77}, {"state": "the surface without what leaves", "energy_eV": 0.09, "lengths_Å": {"Mo157–O123": 2.24}, "height_of_its_Mo_above_the_undisturbed_layer's_highest_heavy_atom_Å": -1.6, "bonded_neighbours_Å": {"O123": "C121 1.22, Mo157 2.24", "Mo157": "C168 1.96, C164 2.04, C166 2.04, C160 2.05, C162 2.06, O123 2.24"}, "bader_charges_e": {"O123": -1.27, "Mo157": 1.5}, "gap_eV": {"r²SCAN+rVV10": 2.88, "HSE06-D3(BJ)": 3.62}, "dipole_e_Å": -0.77}], "positions_Å": {"the reaction's top": "C121 7.40 10.15 16.21; O123 6.54 10.46 17.01; Mo157 5.28 9.85 19.24; C158 5.34 12.52 18.34; O159 4.96 13.58 18.49; C160 3.87 9.07 17.99; O161 3.05 8.56 17.38; C162 3.84 11.05 20.02; O163 2.97 11.58 20.55; C164 6.46 8.23 18.78; O165 6.97 7.21 18.64; C166 6.70 10.61 20.53; O167 7.47 11.01 21.27; C168 4.64 8.68 20.63; O169 4.25 7.97 21.46"}, "notes_on_the_results": {"doubts": ["Its saddle wasn't followed down to the reactants and the products."]}}], "rates": {"celsius": [150, 250, 350], "gas_pressure_Pa": 10, "log10_collisions_with_a_site_per_second": [4.2, 4.2, 4.1], "the_whole_molecule": {"vibrations": "estimated", "entropy_of_adsorption_J_per_mol_K_at_250_C_and_1_bar": -162, "desorption": {"log10_prefactor_per_second_at_250_C": 16.4, "arrhenius_activation_energy_eV_at_250_C": {"r²SCAN+rVV10": 0.43, "optB88-vdW": 0.63, "HSE06-D3(BJ)": 0.47, "ωB97M-V": 0.48}, "log10_rate_constant_per_second": {"r²SCAN+rVV10": [11.3, 12.3, 12.9], "rev-vdW-DF2": [12.3, "at once", "at once"], "optB88-vdW": [8.9, 10.4, 11.3], "HSE06-D3(BJ)": [10.8, 11.9, 12.6], "ωB97M-V": [10.7, 11.8, 12.6], "spread": [3.4, null, null]}}, "log10_share_of_sites_taken_if_it_did_not_react": {"r²SCAN+rVV10": [-7.1, -8.1, -8.8], "rev-vdW-DF2": [-8.1, -8.9, -9.5], "optB88-vdW": [-4.7, -6.2, -7.2], "HSE06-D3(BJ)": [-6.6, -7.7, -8.5], "ωB97M-V": [-6.5, -7.7, -8.4], "spread": [3.4, 2.7, 2.3]}}, "reactions": [{"equation": "Mo(CO)₆ → Mo(CO)₅* + CO", "vibrations": "estimated", "over_its_transition_state_from_the_bound_molecule": {"log10_prefactor_per_second_at_250_C": 12.3, "log10_rate_constant_per_second": {"r²SCAN+rVV10": [-5.2, -1.9, 0.4], "rev-vdW-DF2": [-7.0, -3.3, -0.8], "optB88-vdW": [-5.2, -1.9, 0.4], "HSE06-D3(BJ)": [-6.2, -2.6, -0.2], "ωB97M-V": [-3.1, -0.2, 1.8], "spread": [3.9, 3.1, 2.6]}}, "log10_rate_per_site_per_second_if_it_were_the_only_reaction": {"r²SCAN+rVV10": [-12.3, -10.0, -8.4], "rev-vdW-DF2": [-15.1, -12.2, -10.3], "optB88-vdW": [-10.0, -8.1, -6.8], "HSE06-D3(BJ)": [-12.7, -10.4, -8.7], "ωB97M-V": [-9.6, -7.9, -6.6], "spread": [5.5, 4.3, 3.7]}}, {"equation": "[C₄H₇O₂]* + Mo(CO)₆ → [C₄H₇O₂]Mo(CO)₅* + CO, where the inhibitor's group is in square brackets", "vibrations": "calculated and estimated", "over_its_transition_state_from_the_bound_molecule": {"log10_prefactor_per_second_at_250_C": 12.8, "arrhenius_activation_energy_eV_at_250_C": {"r²SCAN+rVV10": 0.96, "rev-vdW-DF2": 1.0, "optB88-vdW": 0.85, "HSE06-D3(BJ)": 1.02, "ωB97M-V": 0.9}, "log10_rate_constant_per_second": {"r²SCAN+rVV10": [1.4, 3.6, 5.1], "rev-vdW-DF2": [0.9, 3.1, 4.7], "optB88-vdW": [2.7, 4.6, 5.9], "HSE06-D3(BJ)": [0.6, 2.9, 4.5], "ωB97M-V": [2.1, 4.1, 5.5], "spread": [2.1, 1.7, 1.4]}}, "log10_reverse_rate_constant_per_second": {"r²SCAN+rVV10": [7.1, 8.1, 8.8], "rev-vdW-DF2": [6.8, 7.8, 8.5], "optB88-vdW": [6.9, 7.9, 8.6], "HSE06-D3(BJ)": [6.3, 7.5, 8.2], "ωB97M-V": [6.1, 7.3, 8.1], "spread": [1.0, 0.8, 0.7]}, "desorption_of_its_by_product": "at once", "log10_chance_that_a_colliding_molecule_reacts_before_it_leaves": {"r²SCAN+rVV10": [-9.9, -8.7, -7.9], "rev-vdW-DF2": [-11.4, -10.0, -8.9], "optB88-vdW": [-6.2, -5.8, -5.4], "HSE06-D3(BJ)": [-10.2, -9.0, -8.1], "ωB97M-V": [-8.7, -7.7, -7.1], "spread": [5.2, 4.2, 3.5]}, "log10_rate_per_site_per_second_if_it_were_the_only_reaction": {"r²SCAN+rVV10": [-5.7, -4.6, -3.8], "rev-vdW-DF2": [-7.2, -5.8, -4.8], "optB88-vdW": [-2.0, -1.6, -1.3], "HSE06-D3(BJ)": [-6.0, -4.8, -4.0], "ωB97M-V": [-4.5, -3.6, -2.9], "spread": [5.2, 4.2, 3.5]}}]}}, "on_the_layer_with_one_molecule_missing": {"the_layer_alone": {"room_above_the_roomiest_site_Å": 3.6, "gap_eV": {"r²SCAN+rVV10": 4.82, "HSE06-D3(BJ)": 6.23}, "band_edges_from_the_vacuum_eV": {"r²SCAN+rVV10": {"highest_filled": -6.58, "lowest_empty": -1.76}, "HSE06-D3(BJ)": {"highest_filled": -7.49, "lowest_empty": -1.26}}, "dipole_e_Å": 0.1}, "binding": {"value": {"quantity": "adsorption energy of the whole precursor, which is negative where it binds", "eV": {"r²SCAN+rVV10": -0.71, "HSE06-D3(BJ)": -0.76, "optB88-vdW": -0.89, "rev-vdW-DF2": -0.62, "ωB97M-V": -0.73}, "agreement": "The slab's 5 methods with dispersion agree on the sign, and span 0.27 eV, or 38% of r²SCAN+rVV10's value."}, "held_by": "no bond or hydrogen bond, going by distances", "shortest_distances_Å": {"its C to an inhibitor's O": 2.99}, "height_of_its_Mo_above_the_undisturbed_layer's_highest_heavy_atom_Å": -0.9, "bader_charge_of_the_bound_molecule_e": -0.02}, "reactions": [{"sort": "loss of its CO to the gas", "equation": "Mo(CO)₆ → Mo(CO)₅* + CO", "outcome": "DFT converged a saddle, which in the learned potential leads from the whole precursor to the products. On the way in between the inhibitors, the potential found no hump that lay above both its own top of the reaction and a level 1.1 eV under the gas.", "values": [{"quantity": "energy of the saddle, from the layer and the gas apart", "eV": {"r²SCAN+rVV10": 0.6, "HSE06-D3(BJ)": 0.59, "optB88-vdW": 0.31, "rev-vdW-DF2": 0.68, "ωB97M-V": 0.58}, "agreement": "The slab's 5 methods with dispersion agree on the sign, and span 0.37 eV, or 62% of r²SCAN+rVV10's value."}, {"quantity": "barrier, from the bound precursor to the saddle", "eV": {"r²SCAN+rVV10": 1.3, "HSE06-D3(BJ)": 1.35, "optB88-vdW": 1.2, "rev-vdW-DF2": 1.31, "ωB97M-V": 1.31}, "agreement": "The slab's 5 methods with dispersion span 0.15 eV, or 12% of r²SCAN+rVV10's value."}, {"quantity": "that top less the same reaction's on the clean face, each from its own reactants apart, in its own cell and at its own best site, which needn't be the same one", "eV": {"r²SCAN+rVV10": 0.23, "HSE06-D3(BJ)": 0.34, "optB88-vdW": 0.17, "rev-vdW-DF2": 0.16, "ωB97M-V": 0.36}, "agreement": "The slab's 5 methods with dispersion agree on the sign, and span 0.20 eV, or 87% of r²SCAN+rVV10's value."}, {"quantity": "reaction energy with all the products on the surface, from the layer and the gas apart", "eV": {"r²SCAN+rVV10": 0.05, "HSE06-D3(BJ)": -0.07, "optB88-vdW": -0.27, "rev-vdW-DF2": 0.12, "ωB97M-V": -0.09}, "agreement": "The slab's 5 methods with dispersion disagree on the sign, and span 0.39 eV, about a value near zero."}, {"quantity": "reaction energy with its last product in the gas, from the layer and the gas apart", "eV": {"r²SCAN+rVV10": 0.19, "HSE06-D3(BJ)": 0.07, "optB88-vdW": -0.08, "rev-vdW-DF2": 0.24, "ωB97M-V": 0.05}, "agreement": "The slab's 5 methods with dispersion disagree on the sign, and span 0.32 eV, or 168% of r²SCAN+rVV10's value."}], "states": [{"state": "the reaction's top", "energy_eV": 0.6, "lengths_Å": {"Mo146–O92": 2.7, "Mo146–C147": 2.76}, "height_of_its_Mo_above_the_undisturbed_layer's_highest_heavy_atom_Å": -1.9, "bonded_neighbours_Å": {"O92": "H93 0.98, Si74 1.62", "Mo146": "C151 1.93, C153 2.03, C149 2.04, C155 2.06, C157 2.07", "C147": "O148 1.14"}, "bader_charges_e": {"O92": -1.49, "Mo146": 1.47, "C147": 1.11}, "gap_eV": {"r²SCAN+rVV10": 2.49, "HSE06-D3(BJ)": 3.2}, "dipole_e_Å": -0.67}, {"state": "the products on the surface", "energy_eV": 0.05, "lengths_Å": {"Mo146–O92": 2.32, "Mo146–C147": 4.85}, "height_of_its_Mo_above_the_undisturbed_layer's_highest_heavy_atom_Å": -2.3, "bonded_neighbours_Å": {"O92": "H93 0.99, Si74 1.62, Mo146 2.32", "Mo146": "C151 1.95, C149 2.02, C153 2.03, C157 2.06, C155 2.06, O92 2.32", "C147": "O148 1.13"}, "bader_charges_e": {"O92": -1.49, "Mo146": 1.47, "C147": 1.2}, "gap_eV": {"r²SCAN+rVV10": 2.82, "HSE06-D3(BJ)": 3.56}, "dipole_e_Å": -0.72}, {"state": "the surface without what leaves", "energy_eV": 0.19, "lengths_Å": {"Mo146–O92": 2.32}, "height_of_its_Mo_above_the_undisturbed_layer's_highest_heavy_atom_Å": -2.3, "bonded_neighbours_Å": {"O92": "H93 0.99, Si74 1.62, Mo146 2.32", "Mo146": "C151 1.95, C149 2.03, C153 2.03, C157 2.06, C155 2.06, O92 2.32"}, "bader_charges_e": {"O92": -1.49, "Mo146": 1.47}, "gap_eV": {"r²SCAN+rVV10": 2.83, "HSE06-D3(BJ)": 3.57}, "dipole_e_Å": -0.73}]}, {"sort": "an attack at a lone pair of the inhibitor's O", "equation": "[C₄H₇O₂]* + Mo(CO)₆ → [C₄H₇O₂]Mo(CO)₅* + CO", "outcome": "It was proposed on the full layer, and DFT began from that layer's structures less the missing molecule, since the search here had found nothing as low. DFT converged a saddle.", "doubts": ["Its way in between the inhibitors wasn't followed all the way from the gas, and may have a higher point.", "Its by-product was started where a simple model of dispersion holds it well, so it may bind more strongly elsewhere on the surface.", "Some of these results are doubtful; see the notes after them."], "values": [{"quantity": "energy of the saddle, from the layer and the gas apart", "eV": {"r²SCAN+rVV10": 0.56, "HSE06-D3(BJ)": 0.56, "optB88-vdW": 0.33, "rev-vdW-DF2": 0.66, "ωB97M-V": 0.5}, "agreement": "The slab's 5 methods with dispersion agree on the sign, and span 0.33 eV, or 59% of r²SCAN+rVV10's value."}, {"quantity": "barrier, from the bound precursor to the saddle", "eV": {"r²SCAN+rVV10": 1.27, "HSE06-D3(BJ)": 1.32, "optB88-vdW": 1.21, "rev-vdW-DF2": 1.28, "ωB97M-V": 1.23}, "agreement": "The slab's 5 methods with dispersion span 0.11 eV, or 9% of r²SCAN+rVV10's value."}, {"quantity": "reaction energy with all the products on the surface, from the layer and the gas apart", "eV": {"r²SCAN+rVV10": 0.18, "HSE06-D3(BJ)": 0.16, "optB88-vdW": -0.06, "rev-vdW-DF2": 0.32, "ωB97M-V": 0.05}, "agreement": "The slab's 5 methods with dispersion disagree on the sign, and span 0.38 eV, or 211% of r²SCAN+rVV10's value."}, {"quantity": "reaction energy with its last product in the gas, from the layer and the gas apart", "eV": {"r²SCAN+rVV10": 0.37, "HSE06-D3(BJ)": 0.38, "optB88-vdW": 0.2, "rev-vdW-DF2": 0.5, "ωB97M-V": 0.25}, "agreement": "The slab's 5 methods with dispersion agree on the sign, and span 0.30 eV, or 81% of r²SCAN+rVV10's value."}], "states": [{"state": "the reaction's top", "energy_eV": 0.56, "lengths_Å": {"Mo146–O125": 2.69, "Mo146–C147": 2.85}, "height_of_its_Mo_above_the_undisturbed_layer's_highest_heavy_atom_Å": -1.4, "bonded_neighbours_Å": {"O125": "C123 1.22", "Mo146": "C157 1.93, C151 2.04, C149 2.04, C153 2.06, C155 2.06", "C147": "O148 1.13"}, "bader_charges_e": {"O125": -1.25, "Mo146": 1.47, "C147": 1.16}, "gap_eV": {"r²SCAN+rVV10": 2.64, "HSE06-D3(BJ)": 3.36}, "dipole_e_Å": -0.75}, {"state": "the products on the surface", "energy_eV": 0.18, "lengths_Å": {"Mo146–O125": 2.28, "Mo146–C147": 4.31}, "height_of_its_Mo_above_the_undisturbed_layer's_highest_heavy_atom_Å": -1.8, "bonded_neighbours_Å": {"O125": "C123 1.22, Mo146 2.28", "Mo146": "C157 1.95, C153 2.03, C155 2.04, C149 2.05, C151 2.06, O125 2.28", "C147": "O148 1.13"}, "bader_charges_e": {"O125": -1.26, "Mo146": 1.49, "C147": 1.21}, "gap_eV": {"r²SCAN+rVV10": 2.93, "HSE06-D3(BJ)": 3.66}, "dipole_e_Å": -0.69}, {"state": "the surface without what leaves", "energy_eV": 0.37, "lengths_Å": {"Mo146–O125": 2.28}, "height_of_its_Mo_above_the_undisturbed_layer's_highest_heavy_atom_Å": -1.8, "bonded_neighbours_Å": {"O125": "C123 1.22, Mo146 2.28", "Mo146": "C157 1.95, C153 2.03, C155 2.04, C149 2.05, C151 2.06, O125 2.28"}, "bader_charges_e": {"O125": -1.27, "Mo146": 1.49}, "gap_eV": {"r²SCAN+rVV10": 2.93, "HSE06-D3(BJ)": 3.66}, "dipole_e_Å": -0.68}], "positions_Å": {"the reaction's top": "C123 7.44 10.24 16.18; O125 6.62 10.62 16.99; Mo146 5.31 10.11 19.29; C147 5.58 12.80 18.37; O148 5.13 13.83 18.44; C149 3.88 9.34 18.06; O150 3.05 8.80 17.48; C151 3.93 11.41 20.01; O152 3.09 12.02 20.51; C153 6.44 8.46 18.82; O154 6.94 7.44 18.65; C155 6.74 10.77 20.62; O156 7.51 11.09 21.39; C157 4.59 8.99 20.68; O158 4.15 8.31 21.50"}, "notes_on_the_results": {"doubts": ["Its saddle wasn't followed down to the reactants and the products."]}}], "rates": {"celsius": [150, 250, 350], "gas_pressure_Pa": 10, "log10_collisions_with_a_site_per_second": [4.2, 4.2, 4.1], "the_whole_molecule": {"vibrations": "estimated", "entropy_of_adsorption_J_per_mol_K_at_250_C_and_1_bar": -162, "desorption": {"log10_prefactor_per_second_at_250_C": 16.4, "arrhenius_activation_energy_eV_at_250_C": {"r²SCAN+rVV10": 0.59, "rev-vdW-DF2": 0.51, "optB88-vdW": 0.78, "HSE06-D3(BJ)": 0.65, "ωB97M-V": 0.62}, "log10_rate_constant_per_second": {"r²SCAN+rVV10": [9.3, 10.7, 11.6], "rev-vdW-DF2": [10.3, 11.5, 12.3], "optB88-vdW": [7.2, 8.9, 10.1], "HSE06-D3(BJ)": [8.7, 10.2, 11.2], "ωB97M-V": [9.0, 10.5, 11.4], "spread": [3.1, 2.6, 2.2]}}, "log10_share_of_sites_taken_if_it_did_not_react": {"r²SCAN+rVV10": [-5.1, -6.6, -7.5], "rev-vdW-DF2": [-6.1, -7.4, -8.2], "optB88-vdW": [-3.0, -4.8, -6.0], "HSE06-D3(BJ)": [-4.5, -6.1, -7.1], "ωB97M-V": [-4.8, -6.3, -7.3], "spread": [3.1, 2.6, 2.2]}}, "reactions": [{"equation": "Mo(CO)₆ → Mo(CO)₅* + CO", "vibrations": "calculated and estimated", "over_its_transition_state_from_the_bound_molecule": {"log10_prefactor_per_second_at_250_C": 12.2, "log10_rate_constant_per_second": {"r²SCAN+rVV10": [-3.1, -0.2, 1.8], "rev-vdW-DF2": [-3.2, -0.3, 1.7], "optB88-vdW": [-1.9, 0.8, 2.6], "HSE06-D3(BJ)": [-3.7, -0.6, 1.4], "ωB97M-V": [-3.2, -0.3, 1.7], "spread": [1.8, 1.4, 1.2]}}, "log10_rate_per_site_per_second_if_it_were_the_only_reaction": {"r²SCAN+rVV10": [-8.3, -6.8, -5.7], "rev-vdW-DF2": [-9.3, -7.6, -6.4], "optB88-vdW": [-4.9, -4.0, -3.4], "HSE06-D3(BJ)": [-8.2, -6.7, -5.7], "ωB97M-V": [-8.0, -6.6, -5.6], "spread": [4.4, 3.6, 3.0]}}, {"equation": "[C₄H₇O₂]* + Mo(CO)₆ → [C₄H₇O₂]Mo(CO)₅* + CO, where the inhibitor's group is in square brackets", "vibrations": "calculated and estimated", "over_its_transition_state_from_the_bound_molecule": {"log10_prefactor_per_second_at_250_C": 13.1, "arrhenius_activation_energy_eV_at_250_C": {"r²SCAN+rVV10": 1.25, "rev-vdW-DF2": 1.27, "optB88-vdW": 1.2, "HSE06-D3(BJ)": 1.3, "ωB97M-V": 1.21}, "log10_rate_constant_per_second": {"r²SCAN+rVV10": [-1.8, 1.0, 3.0], "rev-vdW-DF2": [-2.0, 0.9, 2.8], "optB88-vdW": [-1.2, 1.5, 3.4], "HSE06-D3(BJ)": [-2.4, 0.5, 2.5], "ωB97M-V": [-1.3, 1.4, 3.3], "spread": [1.2, 1.0, 0.9]}}, "log10_reverse_rate_constant_per_second": {"r²SCAN+rVV10": [8.3, 9.2, 9.7], "rev-vdW-DF2": [8.8, 9.5, 10.0], "optB88-vdW": [8.2, 9.1, 9.7], "HSE06-D3(BJ)": [8.1, 9.0, 9.6], "ωB97M-V": [7.5, 8.5, 9.2], "spread": [1.3, 1.0, 0.8]}, "desorption_of_its_by_product": {"log10_rate_constant_per_second": {"r²SCAN+rVV10": ["at once", "at once", "at once"], "rev-vdW-DF2": ["at once", "at once", "at once"], "optB88-vdW": [12.5, 12.9, "at once"], "HSE06-D3(BJ)": ["at once", "at once", "at once"], "ωB97M-V": ["at once", "at once", "at once"]}}, "log10_chance_that_a_colliding_molecule_reacts_before_it_leaves": {"r²SCAN+rVV10": [-11.1, -9.7, -8.6], "rev-vdW-DF2": [-12.3, -10.6, -9.5], "optB88-vdW": [-8.3, -7.4, -6.7], "HSE06-D3(BJ)": [-11.1, -9.7, -8.7], "ωB97M-V": [-10.4, -9.1, -8.1], "spread": [4.0, 3.2, 2.8]}, "log10_rate_per_site_per_second_if_it_were_the_only_reaction": {"r²SCAN+rVV10": [-6.9, -5.5, -4.5], "rev-vdW-DF2": [-8.1, -6.5, -5.3], "optB88-vdW": [-4.1, -3.3, -2.6], "HSE06-D3(BJ)": [-6.9, -5.5, -4.5], "ωB97M-V": [-6.2, -4.9, -4.0], "spread": [4.0, 3.2, 2.7]}}]}}, "run_times": ["annealing of the layer with the learned potential PET-MAD and D3(BJ), 2 runs (145 to 156 atoms): 395 to 523 s each on 16 vCPUs (AMD EPYC, Intel Xeon).", "search for the precursor's poses on the layer with the learned potential PET-MAD and D3(BJ), 2 runs (158 to 169 atoms): 854 to 1,185 s each on 16 vCPUs (AMD EPYC).", "search for the precursor's reaction in the layer with the learned potential PET-MAD and D3(BJ), 4 runs (158 to 169 atoms): 1,970 to 4,621 s each on 16 vCPUs (AMD EPYC, Intel Xeon).", "r²SCAN+rVV10 relaxation of a molecule in the DFT code, with the learned potential PET-MAD choosing the steps, 2 runs (2 to 13 atoms): 14 to 85 s each on 8 vCPUs (AMD EPYC).", "r²SCAN+rVV10 single point of a molecule in the DFT code, with a search for lower electronic states, 2 runs (2 to 13 atoms): 18 to 46 s each on 8 vCPUs (AMD EPYC).", "r²SCAN+rVV10 relaxation, with the learned potential PET-MAD choosing the steps, 30 runs (145 to 169 atoms): 31 to 643 s each on 16 vCPUs (AMD EPYC, Intel Xeon).", "anneals by molecular dynamics, and relaxations with a learned potential, and not DFT, 7 runs (158 to 169 atoms): 121 to 190 s each on one shared H100.", "r²SCAN+rVV10 single point, with a search for lower electronic states, 23 runs (145 to 169 atoms): 79 to 393 s each on 16 vCPUs (AMD EPYC, Intel Xeon).", "r²SCAN+rVV10 search for a saddle in the DFT code, with the learned potential PET-MAD choosing the steps, 9 runs (158 to 169 atoms): 137 to 898 s each on 16 vCPUs (AMD EPYC, Intel Xeon).", "rev-vdW-DF2 single point, with a search for lower electronic states, 9 runs (145 to 169 atoms): 50 to 126 s each on 16 vCPUs (AMD EPYC, Intel Xeon).", "optB88-vdW single point, with a search for lower electronic states, 9 runs (145 to 169 atoms): 46 to 176 s each on 16 vCPUs (AMD EPYC, Intel Xeon).", "HSE06-D3(BJ) single point, with a search for lower electronic states, 9 runs (145 to 169 atoms): 189 to 783 s each on 16 vCPUs (AMD EPYC, Intel Xeon).", "ωB97M-V single point, with a search for lower electronic states, 9 runs (145 to 169 atoms): 487 to 2,660 s each on 16 vCPUs (AMD EPYC, Intel Xeon).", "rev-vdW-DF2 single point of a molecule in the DFT code, with a search for lower electronic states, 2 runs (2 to 13 atoms): 12 to 25 s each on 8 vCPUs (AMD EPYC).", "optB88-vdW single point of a molecule in the DFT code, with a search for lower electronic states, 2 runs (2 to 13 atoms): 10 to 25 s each on 8 vCPUs (AMD EPYC).", "HSE06-D3(BJ) single point of a molecule in the DFT code, with a search for lower electronic states (13 atoms): 9 s on one H200.", "ωB97M-V single point of a molecule in the DFT code, with a search for lower electronic states (13 atoms): 17 s on one H200.", "HSE06-D3(BJ) single point of a molecule in the DFT code, with a search for lower electronic states (2 atoms): 11 s on 8 vCPUs (AMD EPYC).", "ωB97M-V single point of a molecule in the DFT code, with a search for lower electronic states (2 atoms): 28 s on 8 vCPUs (AMD EPYC).", "rev-vdW-DF2 single points on 7 structures in the DFT code, with a search for lower electronic states, 2 runs (158 to 169 atoms): 470 to 1,229 s each on 16 vCPUs (AMD EPYC, Intel Xeon).", "optB88-vdW single points on 7 structures in the DFT code, with a search for lower electronic states, 2 runs (158 to 169 atoms): 800 to 983 s each on 16 vCPUs (Intel Xeon).", "HSE06-D3(BJ) single points on 7 structures in the DFT code, with a search for lower electronic states, 2 runs (158 to 169 atoms): 2,967 to 6,004 s each on 16 vCPUs (Intel Xeon).", "a run of the DFT code that needed more memory (167 atoms): 7,663 s on 16 vCPUs (AMD EPYC).", "ωB97M-V single points on 7 structures in the DFT code, with a search for lower electronic states (169 atoms): 3,640 s on 32 vCPUs (AMD EPYC).", "r²SCAN+rVV10 force constants by finite differences in the DFT code, 4 runs (158 to 169 atoms): 1,029 to 2,814 s each on 16 vCPUs (AMD EPYC, Intel Xeon).", "r²SCAN+rVV10 force constants by finite differences in the DFT code (13 atoms): 432 s on 8 vCPUs (AMD EPYC).", "ωB97M-V single points on 7 structures in the DFT code, with a search for lower electronic states (158 atoms): 19,388 s on 16 vCPUs (Intel Xeon)."]}